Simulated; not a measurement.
{"formula": "CaSn2O3", "space_group": "Pnma", "property": "Seebeck coefficient against doping and temperature", "of": {"carriers": "electrons"}, "method": {"name": "Boltzmann equation at a constant relaxation time, on HSE06's bands with spin–orbit coupling, as our own script fitted them to its levels and r²SCAN's", "program": "The DFT code and BoltzTraP2 26.3.1", "known_error": "In our only tests with gaps over 1 eV in r²SCAN, on three oxides and TiCoSb, whose gaps reach 2.2 eV, it fell short of all 14 measured coefficients, typically by a third. Our checks add no k-points between the lines that a note describes, so a value can occasionally be off by several times what they show, above all where many bands cross near an edge, as in a supercell."}, "notes": ["Each mass is that of one parabolic band with as many electrons and the same conductivity or Seebeck coefficient.", "The values without an axis are for grains of all orientations side by side.", "While one sign of carrier conducts, the coefficient depends on how the relaxation time changes with energy, and not on its length. The second set of values has scattering in proportion to the density of states, which in doped crystals missed measurements by more, nearly always falling short, and sometimes had the wrong sign.", "The highest power factor is sought among the dopings of 10¹⁷ to 10²¹ per cm³ that give the coefficient the carriers' own sign, and leave the Fermi level within 0.5 eV of the gap.", "Doping only moves the Fermi level in the static crystal's bands, which is crude at 10²¹ per cm³. Phonon drag and polarons are left out, and whether the crystal can be so doped or so heated isn't calculated.", "The remaining notes are on the crystal's structure and ground state.", "The gap in r²SCAN+rVV10 is typically 20 to 30% too narrow, by our tests."], "caution": "Some of these results are doubtful; see the notes after them.", "structure": {"cell": {"a": 5.722, "b": 13.943, "c": 5.387}, "sites": [["Ca", "4c", 0.2269, 0.25, 0.0368], ["Sn", "8d", 0.2339, 0.6029, 0.0032], ["O", "4c", 0.3175, 0.25, 0.6193], ["O", "8d", 0.0074, 0.6429, 0.7196]], "relaxed_in": "r²SCAN+rVV10", "starting_structure": "a calculated one from the Open Quantum Materials Database"}, "values": {"net_doping_per_cm3": [1e+18, 1e+19, 1e+20, 1e+21], "seebeck_coefficient_microvolt_per_K": {"300 K": [-426, -233, -77, null], "600 K": [-512, -316, -135, null], "900 K": [-563, -365, -178, -60]}, "seebeck_coefficient_with_scattering_by_density_of_states_microvolt_per_K": {"300 K": [-385, -195, -53, null], "600 K": [-470, -274, -100, null], "900 K": [-517, -320, -133, 26]}, "seebeck_coefficient_by_axis_microvolt_per_K": {"a": {"300 K": [-424, -231, -75, null], "600 K": [-509, -313, -132, null], "900 K": [-559, -362, -174, -50]}, "b": {"300 K": [-426, -233, -77, null], "600 K": [-511, -314, -133, null], "900 K": [-562, -364, -177, -70]}, "c": {"300 K": [-435, -242, -83, null], "600 K": [-523, -326, -144, null], "900 K": [-575, -378, -189, -75]}}, "conductivity_over_relaxation_time_1e18_per_ohm_m_s": {"300 K": [0.058, 0.58, 5.7, null], "600 K": [0.057, 0.57, 5.6, null], "900 K": [0.055, 0.55, 5.3, 34]}, "conductivity_over_relaxation_time_by_axis_1e18_per_ohm_m_s": {"a": {"300 K": [0.11, 1.1, 11, null], "600 K": [0.11, 1.1, 10, null], "900 K": [0.1, 1.0, 9.9, 59]}, "b": {"300 K": [0.032, 0.32, 3.2, null], "600 K": [0.032, 0.31, 3.1, null], "900 K": [0.03, 0.3, 2.9, 19]}, "c": {"300 K": [0.029, 0.29, 3.2, null], "600 K": [0.031, 0.31, 3.2, null], "900 K": [0.031, 0.31, 3.1, 25]}}, "fermi_level_above_the_conduction_band_bottom_eV": {"300 K": [-0.06, 0.0, 0.13, null], "600 K": [-0.18, -0.06, 0.11, null], "900 K": [-0.32, -0.14, 0.08, 0.48]}, "conductivity_mass_in_electron_masses": {"300 K": [0.48, 0.48, 0.49, null], "600 K": [0.49, 0.49, 0.5, null], "900 K": [0.51, 0.51, 0.53, 0.82]}, "seebeck_mass_in_electron_masses": {"300 K": [0.59, 0.59, 0.57, null], "600 K": [0.58, 0.58, 0.57, null], "900 K": [0.57, 0.57, 0.57, 0.68]}, "highest_power_factor_over_relaxation_time_1e10_W_per_m_K2_s": {"300 K": 3.9, "600 K": 10, "900 K": 17}, "doping_at_that_power_factor_per_cm3": {"300 K": 4e+19, "600 K": 9e+19, "900 K": 2e+20}, "seebeck_coefficient_at_that_power_factor_microvolt_per_K": {"300 K": -135, "600 K": -143, "900 K": -147}, "gap_of_these_bands_eV": 2.1}, "ground_state": {"method": "r²SCAN+rVV10", "program": "dft", "energy_above_hull_meV_per_atom": 114, "magnetic_order": "none"}, "notes_on_the_results": {"notes": ["The bands are r²SCAN's, corrected by a fit to HSE06's own levels at 36 k-points. Near the edges the fit misses a point that is left out of it by about 1 meV, on average.", "The bands have a gap of 2.10 eV, against a gap of 1.71 eV in r²SCAN with spin–orbit coupling.", "The sums count the calculated bands' states within 1.2 eV of the band edges, with BoltzTraP2's limit on the Fermi function's argument (fd._FD_XMAX) set to 60. For the second set, our script finds the mean squared velocity at each energy in bins of 0.005 meV, on up to eight randomly shifted k-meshes.", "BoltzTraP2 interpolated the bands from 1,053 k-points that symmetry leaves distinct, and misses further points near the edges by about 1 meV. The crystal's lattice planes lie up to 13.9 Å apart, so each k-point near a band edge was put on a line of 16 across the zone, at right angles to those planes. As a check, the sums were repeated with lines of half as many, and with a Fourier series that is smoother from one line to the next, each time with other random shifts. That changes the given tables of Seebeck coefficients and conductivities by 3% or less, with a coefficient's size taken as at least 86 μV/K and at most 500.", "A null Seebeck coefficient at one doping is where the Fermi level would lie over 0.5 eV beyond the gap, which wasn't calculated."]}, "run_times": {"this_property": ["r²SCAN single point (24 atoms, 24 k-points): 25 s on 4 vCPUs (AMD EPYC).", "r²SCAN single point (24 atoms, 100 k-points): 12 s on 16 vCPUs (AMD EPYC).", "r²SCAN single point with band energies (24 atoms, 24 k-points, bands at 61 k-points): 16 s on 16 vCPUs (AMD EPYC).", "r²SCAN single point with band energies, 2 runs (24 atoms, 24 k-points): 28 s (bands at 8 k-points) and 33 s (bands at 13 k-points) on 4 vCPUs (AMD EPYC).", "r²SCAN+SOC single point with band energies, 7 runs (24 atoms, 24 k-points): from 20 s (bands at 6 k-points) to 85 s (bands at 67 k-points) on 16 vCPUs (AMD EPYC), summing to 6.7 min.", "Gaussian-process model of a hybrid's correction to the bands, 3 runs: 1 to 2 s each on 4 vCPUs (AMD EPYC), summing to 4 s.", "HSE06+SOC single point with band energies, 5 runs (24 atoms, 12 k-points, bands at 6 k-points, light settings): 75 s to 1.8 min each on 32 vCPUs, summing to 7.4 min.", "r²SCAN+SOC single point with band energies, 12 runs (24 atoms, 24 k-points, bands at 66 k-points): 57 s to 5.4 min each on 16 vCPUs (Intel Xeon), summing to 29 min.", "BoltzTraP2, band interpolation and Boltzmann transport, 3 runs (24 atoms, 10 bands): from 10 s (549 irreducible k-points) to 22 s (1,053 irreducible k-points) on 4 vCPUs (AMD EPYC), summing to 51 s.", "Together these used 14 vCPU-hours."]}}